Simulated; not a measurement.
{"material": "amorphous Sb₃₄Se₆₆", "family": "selector and phase-change alloys", "design": {"base": "Se", "second": "Sb", "second_percent": 34, "third": null, "third_percent": 0, "fourth": null, "fourth_percent": 0}, "nominal_atomic_percent": {"Sb": 34.0, "Se": 66.0}, "method": "A learned potential (a NEP) made 4 melts of about 100 atoms at 1400 K. The DFT code then cooled them on r²SCAN+rVV10's own forces, from 1200 to 300 K at 14 K/ps under 0.3 GPa, at Γ, with large-core PAW datasets, a cutoff of 300 eV, a smearing of 0.15 eV, steps of 10 fs and a loose convergence of the electrons. It then relaxed the atoms and the volume at 0 K, with its usual datasets. The load was chosen to bring six trial glasses near their measured densities when a learned potential cooled them. So fast a quench leaves more disorder than a real glass has, and the composition may really crystallise or unmix. The DFT code calculated the cells in r²SCAN+rVV10 at Γ, without spin. A cell counts as relaxed if no force is over 0.15 eV/Å. A learned potential proposes how the ions follow a strain or a field, and directions in which it slides are pinned. That can leave one cell's modulus a fifth too high. The moduli are Voigt's averages, an upper bound. Neighbours are counted within 0.4 Å of the sum of their covalent radii but not across four-membered rings, and their means are over the atoms. The mean bond length averages each kind of bond's median. The formation energy is from the elements' crystals, in the same build and at the same cutoff but on their own k-meshes, with no correction. The electrons' responses are plain r²SCAN's. ε∞ and the Born charges are by perturbation theory, on a shifted 2×2×2 mesh. The spectrum is the DFT code's, of independent electrons on a 2×2×2 mesh, with the empty bands raised by HSE06's shift. Tauc's line is fitted where α is 100,000 to 400,000 per cm. The index is at 1550 nm, from that spectrum alone. The index leaves out the defects' absorption, below the Tauc gap or under 0.25 eV in r²SCAN. From that cut up to the foot of the range of Tauc's fit, or to 0.2 eV above the cut if that is higher, ε₂ is capped by a curve of Tauc's form, (1 − cut/E)², which is scaled to meet the spectrum there, so that ε₂ falls to zero with no step. That shape is a choice. The index's standard error holds the cut and the cap still. A nearly gapless cell's index can be a fifth from the others'. In plain r²SCAN the mean gap of the cells is 1.16 eV at Γ, but 1.03 eV on the spectrum's mesh, so a gap at Γ can overstate a cell's band gap.", "check_against_measurements": "None of these values has been checked against measurements.", "density_g_per_cm3": {"mean": 5.028, "standard_error": 0.044, "cells": 4}, "youngs_modulus_gpa": null, "refractive_index": {"mean": 3.114, "standard_error": 0.025, "cells": 4}, "static_dielectric_constant": {"mean": 20.786, "standard_error": 0.482, "cells": 4}, "tauc_gap_ev": {"mean": 1.466, "standard_error": 0.045, "cells": 4}, "mean_coordination": {"mean": 2.405, "standard_error": 0.01, "cells": 4}, "mean_bond_length_angstrom": {"mean": 2.593, "standard_error": 0.002, "cells": 4}, "formation_energy_ev_per_atom": {"mean": -0.142, "standard_error": 0.002, "cells": 4}, "reuss_lower_bound_on_youngs_modulus_gpa": null, "neighbours": {"Sb": {"Se": {"number": 3.081, "median_distance_angstrom": 2.625}}, "Se": {"Sb": {"number": 1.587, "median_distance_angstrom": 2.625}, "Se": {"number": 0.462, "median_distance_angstrom": 2.366}}}, "spectrum": {"note": "Near and below the gap it includes the defect states that so fast a quench leaves. There one cell's transition can dominate, and so coarse a mesh can exaggerate it.", "photon_energy_ev": [0.5, 1.0, 1.5, 2.0, 2.5, 3.0, 3.5, 4.0, 4.5], "epsilon_2": [0.0, 0.0, 0.232, 3.433, 8.088, 11.418, 12.526, 12.439, 11.589]}, "each_cells_hse06_gap_between_levels_at_gamma_ev": [1.614, 1.511, 1.606, 1.507], "hse06_shift_of_the_spectrum_ev": 0.418, "each_cells_refractive_index": [3.073, 3.179, 3.076, 3.126], "notes_on_the_results": {"why_null": "Values of youngs_modulus_gpa and reuss_lower_bound_on_youngs_modulus_gpa that aren't known to be sound are left out.", "remarks": ["HSE06's highest filled and lowest empty levels at Γ may be a defect's.", "HSE06's shift is how much further apart it puts the six levels on each side of the gap, on average, than r²SCAN does.", "Tauc's line is fitted to the cells' mean r²SCAN spectrum of independent electrons, raised by HSE06's shift, where α is 100,000 to 400,000 cm⁻¹.", "The cells that have a spectrum have a mean density of 5.028 g/cm³.", "The index depends on the place and the shape of its cut. With a linear ramp from 0.2 eV below the cut to 0.2 eV above it, in place of the cap, it would be 3.119."]}, "run_times": ["melt and quench on a learned NEP in LAMMPS, and an anneal on PET-MAD-S 1.6, of which only 4 hot melts are used here, 6 runs (100 atoms): 1,310 to 1,643 s each on 4 vCPUs (AMD EPYC).", "r²SCAN+rVV10 dynamics in the DFT code, for one of a quench's four stages, 16 runs (100 atoms): 158 to 330 s each on one H200.", "r²SCAN+rVV10 relaxation, 4 runs (100 atoms): 100 to 160 s each on 8 vCPUs (AMD EPYC).", "r²SCAN optical spectrum and HSE06 levels in the DFT code, 4 runs (100 atoms): 133 to 197 s each on 16 vCPUs (AMD EPYC, Intel Xeon).", "r²SCAN+rVV10 elastic constants in the DFT code, with the ions' moves proposed by the learned potential PET-MAD-S 1.6, 4 runs (100 atoms): 192 to 575 s each on 16 vCPUs (AMD EPYC, Intel Xeon).", "r²SCAN response to a field in the DFT code, 4 runs (100 atoms): 367 to 3,628 s each on 16 vCPUs (AMD EPYC, Intel Xeon).", "r²SCAN+rVV10 force constants in the DFT code, along moves proposed by the learned potential PET-MAD-S 1.6, 4 runs (100 atoms): 136 to 377 s each on 16 vCPUs (AMD EPYC, Intel Xeon)."]}